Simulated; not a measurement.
{"formula": "Ba2PtAu3In4", "space_group": "P-4m2", "property": "relaxed structure and formation energy", "method": {"name": "r²SCAN", "program": "dft", "known_error": "On alloys and other crystals with few anions or none in our tests, it missed measured formation enthalpies by 0.05 eV per atom and volumes by 1.5% on average. Its competing phases and elements may have used any of our builds. Put on one zero, their energies agreed within 0.13 meV per atom in nine of ten, but about one magnetic run in fifty ended in another state."}, "notes": ["A learned potential took the relaxation's first steps, and DFT finished it. No distortion of lower symmetry was looked for, except any that an order of spins or orbitals brings, so the crystal may be unstable against one.", "The values with spin–orbit coupling rest on a further run, with no atom moved. All the others leave it out.", "The hull is built from a list of measured and predicted phases of these elements, in the same method. Most of those were relaxed by a learned potential and then loosely by DFT, which in a few left the potential's cell as it was.", "In our tests the cohesive energies of 22 transition metals missed by 0.4 eV per atom on average, and a compound carries its elements' errors in proportion.", "The states at the Fermi level are averaged over about 0.1 eV.", "A label such as Au1 counts that element's sites, in the structure's order.", "The formation energy is relative to bcc Ba, fcc Pt, fcc Au and tetragonal In.", "Our list of phases has no other structure of this formula, so none was compared."], "structure": {"cell": {"a": 4.858, "c": 11.003}, "sites": [["Ba", "2g", 0, 0.5, 0.239], ["Pt", "1a", 0, 0, 0], ["Au", "1b", 0.5, 0.5, 0], ["Au", "2g", 0, 0.5, 0.6328], ["In", "1c", 0.5, 0.5, 0.5], ["In", "1d", 0, 0, 0.5], ["In", "2g", 0, 0.5, 0.8853]], "relaxed_in": "r²SCAN", "before_relaxation": {"source": "a calculated one from the Alexandria database", "space_group": "P-4m2", "cell": {"a": 4.949, "c": 10.946}, "sites": [["Ba", "2g", 0, 0.5, 0.2378], ["Pt", "1a", 0, 0, 0], ["Au", "1b", 0.5, 0.5, 0], ["Au", "2g", 0, 0.5, 0.6332], ["In", "1c", 0.5, 0.5, 0.5], ["In", "1d", 0, 0, 0.5], ["In", "2g", 0, 0.5, 0.8872]]}}, "values": {"formation_energy_eV_per_atom": -0.676, "energy_above_hull_meV_per_atom": 26, "cohesive_energy_eV_per_atom": 3.64, "band_gap_eV": 0.0, "states_at_fermi_level_per_eV_per_atom": 0.51, "unenhanced_sommerfeld_coefficient_mJ_per_K2_per_mol_of_atoms": 1.21, "density_g_per_cm3": 9.72, "volume_Å3_per_atom": 25.97, "magnetic_order": "none", "formation_energy_with_spin_orbit_eV_per_atom": -0.674, "band_gap_with_spin_orbit_eV": 0.0, "states_at_fermi_level_with_spin_orbit_per_eV_per_atom": 0.51, "dimensions_of_bonding": 3, "is_polar": false, "nearest_neighbours_Å": {"Au–In": 2.74, "Pt–In": 2.74, "Ba–Pt": 3.58}, "neighbours": {"Ba": "2 Pt at 3.58 Å, 6 Au (2 at 3.58 and 4 at 3.71 Å) and 9 In (4 at 3.70, 4 at 3.76 and 1 at 3.89 Å)", "Pt": "4 In at 2.74 Å, 4 Au at 3.44 Å and 4 Ba at 3.58 Å", "Au1": "4 In at 2.74 Å, 4 Pt at 3.44 Å and 4 Ba at 3.58 Å", "Au2": "5 In (1 at 2.78 and 4 at 2.83 Å) and 4 Ba at 3.71 Å", "In1 and In2": "4 Au at 2.83 Å, 4 In at 3.44 Å and 4 Ba at 3.76 Å [distorted cuboctahedron]", "In3": "2 Pt at 2.74 Å, 3 Au (2 at 2.74 and 1 at 2.78 Å) and 5 Ba (4 at 3.70 and 1 at 3.89 Å)"}, "lowest_mixture_of_other_formulas": [{"formula": "BaAu2In2", "space_group": "Pnma", "share_of_atoms": 0.625, "formation_energy_eV_per_atom": -0.658, "structure_is_from": "the Materials Project"}, {"formula": "Ba4Pt9In13", "space_group": "P-6m2", "share_of_atoms": 0.26, "formation_energy_eV_per_atom": -0.765, "structure_is_by_analogy": true}, {"formula": "BaAu2", "space_group": "P6/mmm", "share_of_atoms": 0.075, "formation_energy_eV_per_atom": -0.816, "structure_is_from": "the Materials Project"}, {"formula": "BaPtIn2", "space_group": "Cmcm", "share_of_atoms": 0.04, "formation_energy_eV_per_atom": -0.779, "structure_is_from": "the Materials Project"}], "energy_above_that_mixture_meV_per_atom": 26}, "notes_on_the_results": {"notes": ["No lower state came from starting with parallel spins."]}, "run_times": {"relaxation_and_ground_state": ["The learned potential PET-MAD, first guess at the structure, which DFT may not use (10 atoms): 12 s on 4 vCPUs (AMD EPYC).", "r²SCAN single point, 5 runs (10 atoms): from 11 s (128 k-points, light settings) to 32 s (128 k-points, spin-polarised, light settings) on 4 vCPUs, summing to 1.8 min.", "r²SCAN relaxation, 2 runs (10 atoms): 12 s (144 k-points, 5 steps) and 26 s (384 k-points, 7 steps) on 16 vCPUs (AMD EPYC).", "r²SCAN single point with band energies (10 atoms, 192 k-points, bands at 104 k-points): 22 s on 16 vCPUs (AMD EPYC).", "r²SCAN single point with density of states (10 atoms, 72 k-points, 576-point k-mesh for the density of states): 25 s on 4 vCPUs (AMD EPYC).", "r²SCAN+SOC single point with density of states (10 atoms, 72 k-points, 576-point k-mesh for the density of states): 35 s on 16 vCPUs (AMD EPYC).", "Together these used 35 vCPU-minutes."]}}